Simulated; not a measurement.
{"formula": "Ga4Sb3As", "space_group": "P-43m", "property": "point defect", "of": {"defect": "As on Ga's site"}, "method": {"name": "DD-RSH-CAM supercell at one k-point, with the atoms held where r²SCAN+rVV10 left them after a search in PBEsol, and corrected for its size", "program": "Our DFT code for the hybrid's energies, with VASP 6.6.1 for the search and the defect's orbitals, our DFT code for the band gap and the permittivities, and pydefect 0.10.1 for the correction", "known_error": "This sort of defect wasn't checked systematically, but donors' levels deeper than 0.1 eV were 0.4 eV from measured ones on average, and anion vacancies' 0.2 eV. Those checks against measurement, and any on this hybrid's levels in the notes, took its energies from VASP, and weren't repeated with our DFT code's, which are used here."}, "notes": ["Those differ slightly, which adds to the error of any difference between the runs, and can by itself fail a check.", "Charges from +2 to 0 were calculated, in a supercell of 48 atoms whose images lie 10.4 Å apart. There, at one mean-value k-point, away from Γ, VASP relaxed nine defect structures with PBEsol, and then, with r²SCAN+rVV10, the best at each charge that the defect held. A relaxation stops, often at its first step in the second functional, once it is predicted to gain under 4 meV more in the first or 8 meV in the second, and that gain is counted. One that runs out of steps may have up to 50 meV left. The size correction (after Kumagai and Oba) uses a static permittivity of 14.5, from our DFT code's perturbation theory with r²SCAN. That functional gives this crystal a direct gap of only 0.37 eV, so the permittivity is a rough one, from a coarse k-mesh that avoids the points of high symmetry.", "Only the nearest neighbours are listed, so longer bonds may be left out.", "The remaining notes are on the crystal's structure and ground state.", "With spin–orbit coupling a gap in r²SCAN+rVV10 is usually too narrow, so it needn't be nearer the real one than the gap without."], "caution": "Some of these results are doubtful; see the notes after them.", "values": {"host_band_gap_eV": 0.47, "stable_charges": [2, 1, 0], "further_charges_may_be_stable": true, "transition_levels": [{"charges": "+2/+1", "above_valence_band_eV": 0.06, "below_conduction_band_eV": 0.4}, {"charges": "+1/0", "above_valence_band_eV": 0.36, "below_conduction_band_eV": 0.11}]}, "structure": {"cell": {"a": 5.993}, "sites": [["Ga", "4e", 0.241, 0.241, 0.241], ["Sb", "3c", 0, 0.5, 0.5], ["As", "1a", 0, 0, 0]], "relaxed_in": "r²SCAN+rVV10", "starting_structure": "an ordered model of a disordered alloy, made by putting other elements into a structure from the Materials Project or the Crystallography Open Database and relaxing it with the learned potential PET-OMat"}, "ground_state": {"method": "r²SCAN+rVV10", "program": "our DFT code", "energy_above_hull_meV_per_atom": 24, "magnetic_order": "none"}, "notes_on_the_results": {"notes": ["VASP then ran DD-RSH-CAM on three of the defect's structures and on the perfect cell, with the atoms held. Those are the states that were stable in r²SCAN or might become so, and the hybrid hasn't tested any other charge. The valence-band top is the perfect cell's highest level, moved by r²SCAN's step from its k-point to the true top, and the gap of 0.5 eV is DD-RSH-CAM's by our DFT code. Spin–orbit coupling is left out, and may narrow that gap by up to a few tenths of an eV. DD-RSH-CAM's share of exact exchange falls from 100% at short range to 7% at long range, which is the inverse of the crystal's electronic permittivity, and is half way between at 0.4 Å. Our DFT code then ran each of VASP's DD-RSH-CAM supercells again, with its own PAW files, starting from VASP's spins, and sought no other spin. The hybrid's energies and forces, the potentials for its size corrections and the perfect cell's levels are all our DFT code's. VASP's runs give only the shapes and heights of the defect's orbitals, which decide whether a state counts, and the atoms' shares of the spin.", "As the Fermi level rises through the gap, the defect's charge goes from +2 to +1, then 0. (+2/+1) lies 0.06 eV above the valence-band top and 0.40 eV below the conduction-band bottom. (+1/0) lies 0.36 eV above the valence-band top and 0.11 eV below the conduction-band bottom. No negative state was found to be stable in the gap.", "Counting from the valence-band top, the study from r²SCAN+rVV10's energies, in HSE06's gap of 0.5 eV, has (+1/0) at 0.29 eV. That puts (+1/0) 0.18 eV below HSE06's conduction-band bottom.", "At a charge of +2, it has 1 As at 2.55 Å and 3 Sb at 2.67 Å, where Ga had 1 As at 2.50 Å and 3 Sb at 2.63 Å. At a charge of +1, with one unpaired electron and 53% of the atoms' spin on two As and one Sb, it has 1 As at 2.66 Å and 3 Sb at 2.69 Å, where Ga had 1 As at 2.50 Å and 3 Sb at 2.63 Å. At a charge of 0, it has 3 Sb at 2.70 Å and 1 As at 2.74 Å, where Ga had 1 As at 2.50 Å and 3 Sb at 2.63 Å.", "No run was made at a negative charge, since the search stops where PBEsol shows no level of the defect's own for more electrons, so such a state isn't ruled out. That near the valence-band top, and at so high a charge, (+2/+1) may not lie in the gap at all, given the error of the correction for the cell's size.", "The remaining notes are on the crystal's structure and ground state.", "In r²SCAN+rVV10, a gap as narrow as this crystal's is often half the real one, or less."]}, "run_times": {"this_property": ["Our DFT code, r²SCAN DFPT permittivity and Born charges with their ground state (8 atoms, 256 k-points, 256-point k-mesh for the density and further k-points of its own for the field's response): 31 s on 16 vCPUs (AMD EPYC).", "Our DFT code, RPA@r²SCAN dielectric matrix at one q-point with its ground state (8 atoms, 4 k-points, 898 empty bands, 150 eV screening cutoff): 12 s on 16 vCPUs (AMD EPYC).", "Our DFT code, DD-RSH-CAM single point (8 atoms, 5×5×5 k-mesh): 49 s on 16 vCPUs (AMD EPYC).", "Our DFT code, DD-RSH-CAM's screened stand-in single point with band energies, 2 runs (8 atoms, 5×5×5 k-mesh): 56 s (bands at 2 k-points) and 84 s (bands at 3 k-points) on 16 vCPUs (AMD EPYC).", "Our DFT code, r²SCAN single point, 2 runs (8 atoms): 6 s (54 k-points) and 9 s (256 k-points) on 4 vCPUs (AMD EPYC).", "Our DFT code, r²SCAN single point with band energies, 4 runs (8 atoms): from 7 s (108 k-points, bands at 3 k-points) to 15 s (108 k-points, bands at 51 k-points) on 4 vCPUs (AMD EPYC), summing to 39 s.", "Our DFT code, HSE06 single point with band energies, 2 runs (8 atoms, 5×5×5 k-mesh): 58 s (bands at 3 k-points) and 59 s (bands at 1 k-point) on 16 vCPUs (AMD EPYC).", "Our DFT code, r²SCAN DFPT permittivity and Born charges with their ground state (8 atoms, 54 k-points): 1.9 min on 4 vCPUs (AMD EPYC).", "Our DFT code, r²SCAN DFPT Γ-point phonons with their ground state (8 atoms, 54 k-points): 10 min on 4 vCPUs (AMD EPYC).", "pydefect, finite-size charge corrections, 10 runs: 2 to 3 s each on 4 vCPUs, summing to 24 s.", "Our DFT code, DD-RSH-CAM single point of a supercell, 4 runs (48 atoms, 1 k-point): from 3.4 min to 6.2 min (spin-polarised) on 4 vCPUs (Intel Xeon), summing to 17 min.", "Its runs, timed or not, include those on the perfect crystal, and the semilocal search for the defect's structures."]}}